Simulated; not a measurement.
{"formula": "K3BiO3", "space_group": "I-43m", "property": "phonon spectrum", "method": {"name": "harmonic phonons by finite displacements in r²SCAN", "program": "The DFT code for the forces and phonopy 4.13 for the interpolation, with our own scripts for the force constants and sums", "known_error": "In our tests of r²SCAN on insulators without moments, the highest optical frequency at Γ, without any longitudinal shift, was typically 1.3% from the measured one (91 crystals) and the entropy at 298 K 1.2% (62), with nine in ten within about 6 and 4%, but one soft polar mode was 30% too low."}, "notes": ["The force constants are from frozen waves at 3 distinct wavevectors, on a superlattice that is at least 18 Å across.", "The LO–TO splitting is from Born charges and ε∞ found by perturbation theory with r²SCAN.", "The sums over the modes are given whether or not the crystal survives to each temperature, and leave out anharmonicity and thermal expansion.", "An instability between the calculated wavevectors could be missed, as could a weak one to a uniform strain.", "The Debye temperature is that of a Debye spectrum with the same mean frequency, and can lie far from the usual one, which rests on the sound waves.", "The dispersion's lines are in the reciprocal axes of the conventional cell, and run from Γ up to the wave that doubles the primitive cell. A point with * is interpolated, which is least sure for the lowest branches, and can make a real mode imaginary. At ζ = 0 the longitudinal modes have their shift for that direction.", "The vibrations are calculated without spin–orbit coupling, which can shift them with such heavy atoms.", "The remaining notes are on the crystal's structure and ground state.", "With spin–orbit coupling a gap in r²SCAN is usually too narrow, so it needn't be nearer the real one than the gap without."], "caution": "The crystal's structure or ground state is in some doubt; see the notes after the results.", "values": {"has_imaginary_modes": false, "highest_frequency_cm-1": 592, "optical_frequencies_at_gamma_cm-1": [50, 50, 56, 56, 56, 58, 58, 58, 63, 82, 82, 82, 85, 85, 85, 99, 99, 108, 108, 108, 109, 109, 109, 116, 116, 116, 116, 116, 142, 142, 142, 147, 147, 147, 158, 158, 162, 162, 162, 180, 180, 183, 183, 183, 184, 184, 184, 186, 209, 213, 213, 213, 224, 224, 225, 225, 225, 282, 282, 282, 290, 306, 306, 312, 312, 312, 315, 315, 315, 494, 494, 494, 509, 509, 509, 510, 510, 564, 564, 564, 586], "frequencies_at_zone_boundary_cm-1": {"N": [35, 38, 39, 45, 46, 46, 54, 56, 60, 61, 63, 63, 83, 83, 85, 87, 88, 89, 95, 96, 99, 100, 102, 106, 106, 112, 112, 113, 116, 122, 123, 141, 141, 142, 152, 153, 156, 156, 158, 162, 167, 168, 169, 173, 175, 181, 190, 191, 192, 195, 201, 206, 208, 213, 217, 220, 220, 222, 224, 226, 284, 290, 291, 295, 302, 305, 309, 311, 313, 318, 321, 323, 490, 491, 492, 498, 503, 521, 532, 537, 564, 565, 571, 589], "H": [38, 38, 38, 41, 41, 41, 57, 57, 57, 63, 63, 69, 77, 77, 77, 88, 88, 88, 92, 92, 92, 99, 99, 99, 102, 102, 122, 127, 127, 127, 133, 133, 149, 151, 151, 151, 154, 154, 154, 161, 161, 161, 174, 174, 180, 180, 180, 204, 204, 204, 204, 213, 213, 220, 220, 220, 221, 221, 221, 225, 285, 285, 285, 286, 286, 286, 294, 294, 329, 329, 329, 342, 488, 488, 488, 492, 492, 492, 555, 555, 564, 564, 564, 587]}, "dispersion_cm-1": {"(ζ, 0, 0)": {"ζ = 0": [0, 0, 0, 50, 50, 56, 56, 56, 58, 58, 58, 63, 82, 82, 82, 85, 85, 90, 99, 99, 108, 108, 109, 109, 109, 110, 116, 116, 116, 116, 119, 141, 141, 141, 147, 147, 150, 158, 158, 162, 162, 162, 180, 180, 183, 183, 183, 184, 184, 185, 186, 209, 213, 213, 224, 224, 225, 225, 225, 229, 282, 282, 290, 303, 306, 306, 312, 312, 312, 315, 315, 321, 494, 494, 509, 509, 509, 510, 510, 536, 564, 564, 578, 586], "ζ = 1/2*": [27, 27, 45, 45, 50, 50, 50, 58, 58, 58, 59, 65, 83, 83, 86, 86, 86, 91, 92, 96, 96, 97, 105, 105, 106, 107, 118, 119, 120, 120, 122, 140, 146, 147, 147, 148, 151, 151, 161, 166, 166, 169, 174, 177, 177, 178, 182, 192, 194, 194, 197, 214, 214, 214, 216, 220, 223, 223, 225, 225, 283, 283, 287, 296, 296, 303, 303, 304, 320, 322, 322, 332, 492, 492, 492, 501, 501, 502, 539, 544, 564, 564, 573, 587], "ζ = 1": [38, 38, 38, 41, 41, 41, 57, 57, 57, 63, 63, 69, 77, 77, 77, 88, 88, 88, 92, 92, 92, 99, 99, 99, 102, 102, 122, 127, 127, 127, 133, 133, 149, 151, 151, 151, 154, 154, 154, 161, 161, 161, 174, 174, 180, 180, 180, 204, 204, 204, 204, 213, 213, 220, 220, 220, 221, 221, 221, 225, 285, 285, 285, 286, 286, 286, 294, 294, 329, 329, 329, 342, 488, 488, 488, 492, 492, 492, 555, 555, 564, 564, 564, 587]}, "(ζ, ζ, 0)": {"ζ = 0": [0, 0, 0, 50, 50, 56, 56, 56, 58, 58, 58, 63, 82, 82, 82, 85, 85, 90, 99, 99, 108, 108, 109, 109, 109, 110, 116, 116, 116, 116, 119, 141, 141, 141, 147, 147, 150, 158, 158, 162, 162, 162, 180, 180, 183, 183, 183, 184, 184, 185, 186, 209, 213, 213, 224, 224, 225, 225, 225, 229, 282, 282, 290, 303, 306, 306, 312, 312, 312, 315, 315, 321, 494, 494, 509, 509, 509, 510, 510, 536, 564, 564, 578, 586], "ζ = 1/4*": [20, 22, 35, 48, 48, 53, 54, 56, 56, 60, 60, 64, 83, 84, 84, 85, 86, 92, 95, 95, 101, 104, 107, 107, 109, 110, 114, 115, 116, 119, 120, 141, 143, 145, 146, 147, 151, 155, 156, 164, 165, 166, 175, 176, 180, 183, 187, 188, 189, 189, 191, 210, 212, 213, 220, 221, 223, 224, 225, 227, 283, 285, 289, 299, 308, 308, 309, 310, 312, 316, 318, 322, 493, 493, 496, 501, 506, 518, 525, 537, 564, 564, 576, 588], "ζ = 1/2": [35, 38, 39, 45, 46, 46, 54, 56, 60, 61, 63, 63, 83, 83, 85, 87, 88, 89, 95, 96, 99, 100, 102, 106, 106, 112, 112, 113, 116, 122, 123, 141, 141, 142, 152, 153, 156, 156, 158, 162, 167, 168, 169, 173, 175, 181, 190, 191, 192, 195, 201, 206, 208, 213, 217, 220, 220, 222, 224, 226, 284, 290, 291, 295, 302, 305, 309, 311, 313, 318, 321, 323, 490, 491, 492, 498, 503, 521, 532, 537, 564, 565, 571, 589]}, "(ζ, ζ, ζ)": {"ζ = 0": [0, 0, 0, 50, 50, 56, 56, 56, 58, 58, 58, 63, 82, 82, 82, 85, 85, 90, 99, 99, 108, 108, 109, 109, 109, 110, 116, 116, 116, 116, 119, 141, 141, 141, 147, 147, 150, 158, 158, 162, 162, 162, 180, 180, 183, 183, 183, 184, 184, 185, 186, 209, 213, 213, 224, 224, 225, 225, 225, 229, 282, 282, 290, 303, 306, 306, 312, 312, 312, 315, 315, 321, 494, 494, 509, 509, 509, 510, 510, 536, 564, 564, 578, 586], "ζ = 1/2*": [39, 39, 44, 44, 44, 46, 46, 46, 65, 65, 65, 67, 82, 82, 82, 87, 87, 97, 97, 97, 100, 100, 100, 105, 105, 105, 105, 112, 119, 119, 139, 139, 139, 147, 147, 147, 159, 159, 159, 164, 164, 164, 165, 165, 183, 188, 188, 188, 196, 196, 196, 211, 211, 211, 214, 214, 217, 222, 222, 222, 300, 300, 300, 300, 300, 301, 301, 301, 316, 316, 316, 319, 491, 491, 498, 498, 498, 530, 530, 530, 566, 566, 566, 592], "ζ = 1": [38, 38, 38, 41, 41, 41, 57, 57, 57, 63, 63, 69, 77, 77, 77, 88, 88, 88, 92, 92, 92, 99, 99, 99, 102, 102, 122, 127, 127, 127, 133, 133, 149, 151, 151, 151, 154, 154, 154, 161, 161, 161, 174, 174, 180, 180, 180, 204, 204, 204, 204, 213, 213, 220, 220, 220, 221, 221, 221, 225, 285, 285, 285, 286, 286, 286, 294, 294, 329, 329, 329, 342, 488, 488, 488, 492, 492, 492, 555, 555, 564, 564, 564, 587]}}, "density_of_states": {"bin_width_cm-1": 40, "percent_of_modes": [3, 12, 20, 12, 14, 11, 0, 12, 3, 0, 0, 0, 7, 3, 5]}, "mean_frequency_cm-1": 212, "mean_frequency_by_element_cm-1": {"K": 133, "Bi": 101, "O": 329}, "debye_temperature_of_the_mean_frequency_K": 408, "widest_gap_cm-1": 146, "branch_groups": [{"branches": 12, "range_cm-1": [0, 69], "kinetic_energy_percent": {"Bi": 76, "K": 14, "O": 10}}, {"branches": 48, "range_cm-1": [77, 229], "kinetic_energy_percent": {"K": 71, "O": 26}}, {"branches": 12, "range_cm-1": [282, 342], "kinetic_energy_percent": {"O": 94}}, {"branches": 8, "range_cm-1": [488, 555], "kinetic_energy_percent": {"O": 92}}, {"branches": 3, "range_cm-1": [564, 578], "kinetic_energy_percent": {"O": 95}}, {"branches": 1, "range_cm-1": [586, 592], "kinetic_energy_percent": {"O": 95}}], "zero_point_energy_meV_per_atom": 39.5, "vibrational_free_energy_meV_per_atom": {"50 K": 39, "100 K": 35, "200 K": 16, "298 K": -13, "600 K": -142, "1000 K": -371}, "vibrational_entropy_J_per_K_mol_atoms": {"50 K": 4.4, "100 K": 11.8, "200 K": 23.7, "298 K": 32.2, "600 K": 48.5, "1000 K": 61.0}, "isochoric_heat_capacity_J_per_K_mol_atoms": {"50 K": 7.3, "100 K": 14.1, "200 K": 20.0, "298 K": 22.2, "600 K": 24.2, "1000 K": 24.7}, "isochoric_specific_heat_at_298_K_J_per_g_K": 0.416, "mean_on_site_force_constant_N_per_m": {"K": 46, "Bi": 318, "O": 123}, "rms_displacement_along_one_axis_at_298_K_Å": {"K": 0.136, "Bi": 0.117, "O": 0.128}, "rms_displacement_along_one_axis_at_0_K_Å": {"K": 0.061, "Bi": 0.038, "O": 0.067}}, "structure": {"cell": {"a": 10.69}, "sites": [["K", "24g", 0.1217, 0.1217, 0.3944], ["Bi", "8c", 0.3522, 0.3522, 0.3522], ["O", "24g", 0.1321, 0.1321, 0.6592]], "relaxed_in": "r²SCAN", "starting_structure": "a calculated one from the Materials Project"}, "ground_state": {"method": "r²SCAN", "program": "dft", "energy_above_hull_meV_per_atom": 0, "magnetic_order": "none"}, "notes_on_the_results": {"notes": ["The optical frequencies at Γ are without the shift of the longitudinal modes, which takes none above the highest.", "The zone's boundary is listed only where a wave doubles the cell. The softest mode there has 67% of its kinetic energy on Bi, 21% on K and 12% on O, and moves the atoms mostly across the wavevector.", "The remaining notes are on the crystal's structure and ground state.", "Learned potentials relaxed some other structures of this formula and put them higher, and DFT didn't calculate them, so one may still be lower.", "Without spin–orbit coupling, a wide gap in r²SCAN of an oxide of Bi is typically within about 10% of the measured edge of absorption."]}, "run_times": {"this_property": ["r²SCAN single point (28 atoms, 32 k-points): 44 s on 4 vCPUs (AMD EPYC).", "r²SCAN single point, 41 runs: from 17 s (28 atoms, 32 k-points) to 2.0 min (56 atoms, 16 k-points) on 16 vCPUs, summing to 32 min.", "r²SCAN DFPT permittivity and Born charges with their ground state (28 atoms, 3×3×3 k-mesh, further k-points of its own for the field's response): 26 s on 16 vCPUs (AMD EPYC).", "phonopy, phonon spectrum and thermal properties from given force constants (28 atoms): 4 s on 4 vCPUs (AMD EPYC).", "phonopy, phonon density of states from given force constants (28 atoms): 3 s on 4 vCPUs (AMD EPYC).", "phonopy, phonon dispersion from given force constants (28 atoms): 2 s on 4 vCPUs (AMD EPYC).", "Together these used 8.8 vCPU-hours."]}}